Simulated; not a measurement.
{"formula": "Hf5Al3N", "space_group": "P6_3/mcm", "property": "orbital make-up of the electronic states", "method": {"name": "r²SCAN, with Löwdin's projections of the states", "program": "our DFT code", "known_error": "In our tests on 61 crystals, our DFT code and VASP agreed within 0.05 eV on a centre and 1 point on a share nine times in ten, but another choice of orbitals often changes a share by 10 to 60% of itself, and typically moves a centre by 0.1 eV, or by 0.3 for an early metal's d and 0.7 for a metal's p."}, "notes": ["Our DFT code projects the states on free atoms' orbitals, made orthogonal by Löwdin's method, and our own script averages over energy, so counts and shares are approximate.", "A shell's centre is the mean energy of the middle 80% of its filled states, over all its element's atoms, and its marks are the means around their 10% and 90% points. Its count includes its share of the bonds, so a formally empty shell has one too.", "What a shell has below the lowest energy that is counted, as in the 2s bands of N, O and F, is left out, so its count can be short.", "Energies are from the Fermi level, and states are counted down to −12 eV. A shell may have gaps between its marks, so its centre is a mean and needn't be a level. Weight in a distant band can pull a mark far out, and the centre too.", "Densities of states are of both spins, and are converged to about 5%, except beside narrow peaks and in dips. Those at the Fermi level are averaged over about 0.1 eV, so beside a steep edge they take in its tail.", "The rest of the states lies in shells that aren't named, such as most elements' outer s, or in no orbital, as between the atoms. Most metals' empty p shells aren't projected on, so their neighbours' counts and shares take in part of that weight.", "These states are calculated without spin–orbit coupling, which would split Hf 5d."], "structure": {"cell": {"a": 8.054, "c": 5.651}, "sites": [["Hf", "4d", "1/3", "2/3", 0], ["Hf", "6g", 0.225, 0, 0.25], ["Al", "6g", 0.5962, 0, 0.25], ["N", "2b", 0, 0, 0]], "relaxed_in": "r²SCAN", "starting_structure": "a calculated one from the Materials Project"}, "values": {"filled_shells": {"Hf 5d": {"electrons_per_atom": 2.9, "centre_eV": -2.04, "lower_mark_eV": -5.3, "upper_mark_eV": -0.3}, "Al 3p": {"electrons_per_atom": 2.4, "centre_eV": -2.18, "lower_mark_eV": -5.5, "upper_mark_eV": -0.6}, "N 2p": {"electrons_per_atom": 4.1, "centre_eV": -4.73, "lower_mark_eV": -6.3, "upper_mark_eV": -2.6}}, "states_at_the_fermi_level_per_eV_per_atom": 0.56, "mean_states_per_eV_per_atom_in_ranges_from_the_fermi_level": {"−1.5 to 0 eV": 0.81, "−0.3 to 0 eV": 0.63, "0 to 0.3 eV": 0.37, "0 to 1.5 eV": 0.46}, "shares_at_the_fermi_level_percent": {"Hf 5d": 82, "Al 3p": 12, "N 2p": 1, "the rest": 5}, "states_at_the_fermi_level_per_eV_per_atom_of_its_element": {"Hf 5d": 0.83, "Al 3p": 0.2, "N 2p": 0.055}}, "ground_state": {"method": "r²SCAN", "program": "our DFT code", "energy_above_hull_meV_per_atom": 50, "magnetic_order": "none"}, "notes_on_the_results": {"notes": ["Within 1.5 eV of the Fermi level the density of states, per eV and atom and averaged over about 0.1 eV, is highest (1.16) at −1.30 eV. It stays above half of that from −1.48 to −0.03 eV. Within 1.5 eV of the Fermi level it is lowest (0.31) at +0.20 eV."]}, "run_times": {"this_property": ["Our DFT code, r²SCAN single point with density of states (18 atoms, 175 k-points, 1,200-point k-mesh for the density of states): 68 s on 16 vCPUs (Intel Xeon)."]}}